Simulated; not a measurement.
{"formula": "FeRhSbO6", "space_group": "P-31c", "property": "a calculation that gave no result", "of": {"calculation": "magnetocrystalline anisotropy", "settings": {"functional": "r2SCAN", "self-consistent": false}}, "method": {"name": "magnetocrystalline anisotropy, for the crystal as relaxed in r²SCAN+U (U = 2.5 eV on Fe)", "program": "dft"}, "notes": ["The remaining notes are on the crystal's structure and ground state.", "The magnetic orders were compared without spin–orbit coupling, which is strong on Rh, and can change which is lowest.", "r²SCAN+U can choose the wrong magnetic order, or give one to a crystal that really has none."], "caution": "The crystal's structure or ground state is in some doubt; see the notes after the results.", "structure": {"cell": {"a": 5.103, "c": 8.679}, "sites": [["Fe", "2b", 0, 0, 0], ["Rh", "2c", "1/3", "2/3", 0.25], ["Sb", "2d", "2/3", "1/3", 0.25], ["O", "12i", 0.0007, 0.3399, 0.1282]], "relaxed_in": "r²SCAN+U (U = 2.5 eV on Fe)", "starting_structure": "a calculated one from the Alexandria database"}, "ground_state": {"method": "r²SCAN+U", "program": "dft", "energy_above_hull_meV_per_atom": 120, "magnetic_order": "ferrimagnetic", "kind_of_order_is_decided_in_this_method": false}, "notes_on_the_results": {"notes": ["The anisotropy is not settled, since the spins' response to spin–orbit coupling comes out unstable. An unstable response may be the method's fault, or the calculated collinear order may be no minimum.", "The remaining notes are on the crystal's structure and ground state.", "The magnetic order is undecided, since the lowest states are too close to rank with confidence.", "The Rh ions lie on a symmetry axis and, by a rough count from the net moment, may have their d level partly filled, and no run started from a Jahn–Teller distortion that alternates from ion to ion. So r²SCAN+U could have missed a gap that needs such a distortion, or an order of the orbitals or charges.", "The crystal comes out as a metal with its U, which suits insulators: a U favours moments, and an order of charges or orbitals that would open a gap can be missed."]}, "run_times": {"this_calculation": ["r²SCAN single point with force-theorem magnetic anisotropy, stopped by an error, 3 runs (18 atoms, 320 k-points, spin-polarised): 60 s to 2.2 min each on 16 vCPUs (AMD EPYC), summing to 4.2 min."]}}